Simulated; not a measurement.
{"formula": "B", "space_group": "Pnnm", "property": "point defect", "of": {"defect": "B vacancy", "site": ["B", "4g", 0.3302, 0.9807, 0]}, "method": {"name": "DD-RSH-CAM supercell at one k-point, with the atoms held where r²SCAN left them after a search in PBEsol, and corrected for its size", "program": "VASP 6.6.1, with our DFT code for the band gap and the permittivities, and pydefect 0.10.1 for the correction", "known_error": "This sort of defect wasn't checked systematically, but donors' levels deeper than 0.1 eV were 0.4 eV from measured ones on average, and anion vacancies' 0.2 eV."}, "notes": ["The remaining notes are on the crystal's structure and ground state.", "A real form can lie above another if it is made at high pressure or temperature. DFT can also misrank two forms, as r²SCAN puts rutile above anatase, and hcp Co above bcc.", "The gap in r²SCAN is typically 20 to 30% too narrow, by our tests."], "caution": "The crystal's structure or ground state is in some doubt; see the notes after the results.", "values": {"host_band_gap_eV": 2.12, "stable_charges": [1, 0, -1], "transition_levels": [{"charges": "+1/0", "above_valence_band_eV": 1.01, "below_conduction_band_eV": 1.11}, {"charges": "0/-1", "above_valence_band_eV": 1.73, "below_conduction_band_eV": 0.39}]}, "structure": {"cell": {"a": 5.032, "b": 5.6, "c": 6.935}, "sites": [["B", "4g", 0.1479, 0.2292, 0], ["B", "4g", 0.3302, 0.9807, 0], ["B", "4g", 0.3357, 0.4924, 0], ["B", "8h", 0.1531, 0.4072, 0.2081], ["B", "8h", 0.1606, 0.7192, 0.1253]], "relaxed_in": "r²SCAN", "starting_structure": "a calculated one from the Materials Project"}, "ground_state": {"method": "r²SCAN", "program": "our DFT code", "energy_above_hull_meV_per_atom": 29, "magnetic_order": "none"}, "notes_on_the_results": {"notes": ["Charges from +3 to −1 were calculated, in a supercell of 112 atoms whose images lie 10.1 Å apart. There, at one mean-value k-point, away from Γ, VASP relaxed 13 defect structures with PBEsol, and then, with r²SCAN, the best at each charge that the defect held. A relaxation stops, often at its first step in the second functional, once it is predicted to gain under 4 meV more in the first or 8 meV in the second, and that gain is counted. One that runs out of steps may have up to 50 meV left. The size correction (after Kumagai and Oba) uses a static permittivity of 9 to 21 by axis. Of three sites it is on the one that is lowest at a charge of +1, by 1.93 and 2.67 eV in PBEsol. Its other charges were started only there, and on another site its levels may differ. Of the five sites that B has, only three were calculated.", "VASP then ran DD-RSH-CAM on three of the defect's structures and on the perfect cell, with the atoms held. Those are the states that were stable in r²SCAN or might become so, and the hybrid hasn't tested any other charge. The valence-band top is the perfect cell's highest level, moved by r²SCAN's step from its k-point to the true top, and the gap of 2.1 eV is DD-RSH-CAM's by our DFT code. DD-RSH-CAM's share of exact exchange falls from 100% at short range to 9% at long range, which is the inverse of the crystal's electronic permittivity, and is half way between at 0.3 Å.", "As the Fermi level rises through the gap, the defect's charge goes from +1 to 0, then −1. (+1/0) lies 1.01 eV above the valence-band top and 1.11 eV below the conduction-band bottom. (0/−1) lies 1.73 eV above the valence-band top and 0.39 eV below the conduction-band bottom.", "Counting from the valence-band top, the study from r²SCAN's energies, in HSE06's gap of 2.2 eV, has (+1/0) at 1.09 eV; (0/−1) at 2.02 eV. That puts (+1/0) 1.12 eV and (0/−1) 0.20 eV below HSE06's conduction-band bottom.", "At a charge of +1, its 4 nearest B (at first 1.67 to 1.90 Å away) move by up to 0.5 Å outwards. At a charge of 0, with one unpaired electron and 59% of the atoms' spin on one B, its 4 nearest B (at first 1.67 to 1.90 Å away) move by up to 0.4 Å outwards. At a charge of −1, its 4 nearest B (at first 1.67 to 1.90 Å away) move by up to 0.3 Å inwards.", "The remaining notes are on the crystal's structure and ground state.", "Another structure of this formula, a measured one (COD 9017847) in space group R-3m, lies 29 meV per atom below the crystal."]}, "run_times": {"this_property": ["Our DFT code, r²SCAN DFPT permittivity and Born charges with their ground state (28 atoms, 72 k-points, further k-points of its own for the field's response): 27 s on 16 vCPUs (AMD EPYC).", "Our DFT code, RPA@r²SCAN dielectric matrix at one q-point with its ground state (28 atoms, 2 k-points, 815 empty bands, 150 eV screening cutoff): 10 s on 16 vCPUs (AMD EPYC).", "Our DFT code, DD-RSH-CAM single point (28 atoms, 54 k-points): 30 s on 16 vCPUs (AMD EPYC).", "Our DFT code, DD-RSH-CAM's screened stand-in single point with band energies (28 atoms, 54 k-points, bands at 7 k-points): 90 s on 16 vCPUs (AMD EPYC).", "Our DFT code, r²SCAN single point (28 atoms, 48 k-points): 5 s on 4 vCPUs (AMD EPYC).", "Our DFT code, HSE06 single point with band energies (28 atoms, 54 k-points, bands at 7 k-points): 84 s on 16 vCPUs (AMD EPYC).", "Our DFT code, r²SCAN single point with band energies (28 atoms, 108 k-points, bands at 4 k-points): 21 s on 4 vCPUs (AMD EPYC 7R43).", "Our DFT code, r²SCAN DFPT Γ-point phonons, permittivity and Born charges with their ground state (28 atoms, 72 k-points, further k-points of its own for the field's response): 5 s on one H100 GPU.", "pydefect, finite-size charge corrections, 14 runs: 2 to 3 s each on 4 vCPUs, summing to 35 s.", "Its runs, timed or not, include those on the perfect crystal, and the semilocal search for the defect's structures."]}}